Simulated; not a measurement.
{"material": "amorphous Al₅₉Y₂₉Hf₁₂ oxide", "nominal_atomic_percent": {"Al": 23.05, "Hf": 4.69, "O": 60.94, "Y": 11.33}, "how_its_cells_were_made": "The learned potential PET-MAD-S 1.6 cooled 6 melts of about 100 atoms (starting temperature 3600 to 4100 K) at 78 to 90 K/ps, with its pressure corrected to DFT's, to 45% of their starting temperature, and then to 300 K in a few ps. VASP, in r²SCAN+rVV10 without spin, then relaxed each glass's atoms and volume at 0 K. Springs kept the hot anions from pairing. So fast a quench leaves more disorder than a real glass has, and the composition may really crystallise or unmix.", "cell": "Number 3 of 6. One cell's values scatter about the glass's.", "atoms_in_the_cell": {"Al": 24, "Hf": 4, "O": 62, "Y": 12}, "structure": {"method": "A learned potential's quench, last relaxed in r²SCAN+rVV10 by our DFT code.", "cubic_cell_side_angstrom": 10.764, "positions_angstrom": {"Al": [[3.49, 4.22, 2.15], [10.13, 9.01, 5.67], [1.13, 5.68, 2.07], [6.08, 7.94, 2.41], [4.97, 8.59, 5.54], [10.03, 1.4, 4.84], [1.35, 7.89, 7.78], [8.01, 6.12, 8.89], [9.38, 4.05, 3.14], [7.09, 1.61, 5.3], [1.01, 6.44, 5.07], [6.26, 3.75, 10.55], [4.4, 5.56, 5.55], [1.39, 9.74, 3.22], [7.8, 9.6, 4.33], [7.98, 0.61, 10.28], [5.18, 7.56, 8.21], [9.26, 1.83, 7.66], [5.19, 10.1, 0.06], [10.19, 9.93, 8.61], [9.68, 9.96, 1.07], [10.62, 7.33, 10.45], [3.52, 10.25, 8.61], [3.29, 7.26, 3.42]], "Hf": [[2.23, 0.16, 5.92], [0.92, 1.98, 9.32], [4.01, 2.11, 0.24], [6.4, 4.65, 3.33]], "O": [[3.9, 9.91, 5.2], [3.81, 4.32, 6.7], [8.64, 5.5, 7.38], [6.96, 7.39, 8.25], [9.69, 8.19, 0.92], [9.27, 9.32, 7.25], [4.76, 7.1, 6.54], [3.17, 6.08, 2.1], [4.33, 6.77, 9.49], [6.53, 2.76, 4.13], [4.94, 7.81, 3.84], [2.52, 8.59, 2.58], [7.54, 8.79, 2.8], [2.21, 1.31, 10.73], [5.46, 3.73, 1.41], [4.29, 4.51, 3.83], [8.75, 2.03, 5.96], [8.35, 0.29, 1.31], [0.85, 1.69, 5.52], [2.81, 6.46, 4.93], [0.25, 10.42, 2.08], [3.02, 4.0, 0.36], [5.18, 0.67, 1.33], [5.17, 8.61, 1.12], [2.23, 0.47, 3.56], [6.79, 6.35, 2.28], [10.74, 0.74, 7.95], [7.29, 5.0, 9.99], [3.43, 2.35, 2.29], [10.72, 2.5, 0.26], [2.25, 9.34, 7.48], [6.19, 1.11, 6.67], [9.63, 6.08, 9.71], [8.52, 5.23, 4.13], [0.67, 4.82, 5.65], [2.74, 0.94, 7.81], [9.85, 3.15, 8.62], [4.9, 9.28, 7.87], [4.65, 0.8, 9.46], [3.49, 9.54, 10.21], [10.03, 2.44, 3.42], [0.33, 7.48, 6.36], [1.7, 4.11, 2.83], [3.58, 1.76, 5.45], [0.34, 8.48, 9.16], [1.21, 6.6, 0.51], [8.11, 0.94, 8.53], [9.69, 10.52, 10.16], [6.13, 5.43, 5.19], [1.71, 6.3, 8.33], [6.73, 8.91, 5.67], [0.54, 6.76, 3.42], [6.78, 10.06, 10.02], [9.31, 10.52, 4.8], [0.93, 9.53, 4.95], [6.81, 0.33, 4.05], [1.68, 3.52, 8.45], [10.16, 5.06, 1.85], [4.94, 3.38, 9.45], [9.0, 8.04, 4.72], [8.0, 3.72, 2.08], [7.39, 2.34, 10.68]], "Y": [[0.01, 4.99, 7.7], [4.36, 0.75, 3.62], [7.09, 1.71, 2.14], [7.0, 9.99, 7.76], [4.55, 2.21, 7.49], [3.24, 4.92, 9.07], [3.21, 7.71, 0.44], [9.02, 7.03, 2.73], [1.19, 1.88, 1.99], [7.69, 6.67, 5.92], [2.29, 3.49, 5.0], [9.19, 3.98, 0.07]]}}, "density": {"method": "The volume that VASP's r²SCAN+rVV10 gave after the learned potential's quench.", "known_error": "It was 4% from the measured density (root mean square) in 45 oxide glasses and dense films.", "g_per_cm3": 4.55}, "thermal_conductivity": {"method": "Calculated by the harmonic theory of Allen and Feldman, in r²SCAN+rVV10 without spin, by our plane-wave PAW DFT code. That relaxed the cell's atoms again at its volume, to 0.003 eV/Å, and found its force constants by perturbation theory, at 500 eV and Γ. They were interpolated to 4×4×4 wavevectors, with the long-ranged forces of the Born charges. A mode's diffusivity sums its couplings to the others by the heat flux, and we gave that sum's delta function a Gaussian's standard deviation of 1.3 meV, which is four spacings of the lower half of the modes. The modes have Bose–Einstein statistics, and the structure is frozen at every temperature. Anharmonicity, the long free paths of sound waves, any electrons' heat and a film's interfaces are left out.", "known_error": "It usually reads low, and it failed its check on films. For about 55 bulk oxide glasses at room temperature, it gave a median 0.8 of the measured value, and 0.65 to 1.1 for eight in ten. About a quarter of those were measured as diffusivities, which we multiplied by our own heat capacities. For 19 oxide and nitride films the median was 0.8 too, but that range was 0.5 to 1.6, and it predicted the changes between one laboratory's films no better than assuming none. In–Zn and In–Ga–Zn oxides read 0.45 to 0.75, and no oxide of Hf or Zr could be checked. Other temperatures are nearly unchecked, and the cold values can be much lower still, as Si₃N₄'s was at 100 K.", "at_300_k_w_per_m_k": 0.96, "along_x_y_and_z_at_300_k_w_per_m_k": [0.943, 0.932, 1.01], "by_temperature_w_per_m_k": {"100 K": 0.406, "150 K": 0.61, "200 K": 0.765, "250 K": 0.878, "300 K": 0.96, "400 K": 1.07, "500 K": 1.13, "600 K": 1.16}}, "dielectric_response": {"method": "Perturbation theory in r²SCAN+rVV10 by our DFT code, on a shifted 2×2×2 mesh, with the ions' part from the harmonic modes at Γ. One soft mode can dominate that part in a cell.", "known_error": "These weren't themselves checked against measurements. In 356 oxide cells both constants were a median 2% above those of a method in VASP, whose static constant erred by about 25% against measured oxides. That one was 1.6 to 1.8 times too high for five of nine films with much La or Zr, and only 0.4 to 0.6 of the four highest measured constants, those of Nb₂O₅, SrTa₂O₆, LaLuO₃ and a bismuth borate.", "electronic_dielectric_constant": 3.27, "static_dielectric_constant": 11.1, "mean_born_charges_e": {"Al": 2.76, "Hf": 4.41, "O": -2.05, "Y": 3.62}}, "run_times": ["r²SCAN+rVV10 relaxation, perturbation theory with a field and Allen–Feldman sums in our DFT code (102 atoms): 474 s on 16 vCPUs (AMD EPYC)."]}